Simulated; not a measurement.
{"kind": "the pinning of a ferroelectric domain wall by a point defect", "material": "LiTaO₃", "phase": "the lithium niobate structure (R3c, on hexagonal axes), whose non-polar parent is R-3c", "condition": "on its own relaxed lattice", "wall": "180° wall on (11-20), the Y wall", "defect": "a proton bound to O, with a charge of +1", "site": "at (0.625, 0.875, 0.25) of the non-polar parent's rhombohedral cell", "method": "Plane-wave PAW DFT at 0 K, with no applied field and no zero-point energy, in our DFT code, whose builds are named with the runs below. The main method is r²SCAN+rVV10, on whose forces the structures were relaxed. The periodic cell has 220 sites and two walls, and is 28 Å long. Its vectors are held at the clean cell's, midway through a step. The defect repeats every 8.9 Å along the wall, one to 81 Å², and every energy is for that area. A uniform background balances its charge, with no correction. Its images make a charged sheet, whose field can attract a wall that is more polarisable than a domain. One wall was put at 4 places, 2.6 Å apart. At each, the defect began on its own site, wherever the switching had carried that, and its diffusion wasn't searched. Deep in a domain the defect lies 8.0 Å or more from either wall. Each time DFT relaxed it, the learned potential PET-MAD then relaxed 11 shaken copies, and DFT tried the lowest other forms that it found, and those from the wall's other places, if any. A wall's stated distance leaves out any slide or lean of under a fifth of a step. At its lowest place, the host's moves and any empty site count from a clean cell whose wall lies only about there, which can shift them by 0.1 Å or more. A climbing elastic band joins each place to the next. It began on the clean wall's path, and on another too where PET-MAD found a lower one from other orders of the moving rows. The values in r²SCAN, PBEsol, LDA and HSE06 are single points on the main method's structures, stretched to each one's own lattice, which tend to agree better than separate relaxations would. Our DFT code's energies are on a shifted 2×2×1 k-mesh, at a cutoff of 540 eV (510 in HSE06). Its search for lower electronic states was on for each of those points, which were closed shells, without spin.", "numerical_checks": "For 55 cases in AlN, GaN and ZnO, a cell of 1.5 or 2 times the area, with longer columns, changed 54 bindings by 0.012 eV on average (7% of their mean size, and 0.15 eV at most, though some under 0.04 eV rose by half or more), and one by 0.22 eV, or 46% (GaN's N vacancy with a charge of +3, which took another form in the wider cell). But the barrier through the defect, less the clean wall's, fell in 46 of the 47 that have one, on average by about 100% of its mean size, and in nine enough to change its sign. For three defects in PbTiO₃, at 2.25 times the area, those two changes were 27% and 87%. For six at HfO₂'s Pbca wall, at twice the area, they were 7% and 104%, and for a charged vacancy the second changed sign. At another of HfO₂'s (010) walls three bindings fell by 8 to 38%, most for a charged vacancy that had held the wall partway through a step. So barriers, and such bindings, hold only for the cell that is named. Other walls of fluorites, and the niobates, hadn't been compared so. In 16 cases VASP's bindings on the same structures differed by 4% on average. Three times as many shaken copies changed none of 15 defects in AlN, HfO₂ and PbTiO₃ by over 1 meV, but shakes can miss a lower form altogether. Only fluorites can have had such starts, and the method says if they did. ", "series": ["The 180° wall on (11-20), the Y wall, in LiTaO₃, on its own relaxed lattice, with a defect at (0.625, 0.875, 0.25) of the non-polar parent's rhombohedral cell, in a supercell of 220 sites, changing the defect"], "lab_check": "No measured barrier or binding energy was found, nor any directly measured wall energy, so those are unchecked. The main method met all three marks on walls' structure, which were set beforehand. Across LiNbO₃'s Y wall Nb's shift changes by 55.5 pm, against an imaged 55 (1% more), and goes from −90% to +90% in 4.8 Å, against 2.6 to 5.2 (arXiv:1807.06525). The Y wall is 11% lower than the X wall, and is the one that real domains favour (as quoted in arXiv:1611.02059).", "doubts": ["Some of these results are doubtful; see the notes after them."], "frame": "The wall lies in the xy plane, with the domain A above it and B below, and a step moves it upwards, so that B grows. From the non-polar parent, A's cations are shifted against its anions towards +x, and B's towards −x, and at a 90° wall both towards +z as well. A row is a line of atoms along x.", "meanings": "The binding energy is how far the lowest of the wall's places lies below the defect deep in the domain that it prefers. It's about zero or negative for a defect that repels the wall. The highest climb is the largest rise from any place to a later one as the wall passes, where steps beyond those calculated are taken to have the clean barrier.", "binding_energy_eV": {"r²SCAN+rVV10": 0.132, "r²SCAN": 0.123, "PBEsol": 0.092, "LDA": 0.094, "HSE06": 0.107}, "energy_deep_in_B_less_that_deep_in_A_eV": {"r²SCAN+rVV10": -0.002, "r²SCAN": -0.007, "PBEsol": -0.019, "LDA": -0.017, "HSE06": -0.017}, "clean_wall's_barrier_eV": {"r²SCAN+rVV10": 0.13, "r²SCAN": 0.116, "PBEsol": 0.105, "LDA": 0.126, "HSE06": 0.099}, "barrier_of_the_step_through_the_defect_upwards_and_downwards_eV": {"r²SCAN+rVV10": [0.14, 0.091], "r²SCAN": [0.123, 0.082], "PBEsol": [0.111, 0.088], "LDA": [0.13, 0.107], "HSE06": [0.103, 0.074]}, "highest_climb_to_pass_the_defect_upwards_and_downwards_eV": {"r²SCAN+rVV10": [0.533, 0.595], "r²SCAN": [0.524, 0.575], "PBEsol": [0.576, 0.601], "LDA": [0.613, 0.643], "HSE06": [0.542, 0.576]}, "agreement": "The methods agree on the sign of the defect's binding energy to the wall, and span 30% of the largest value. Every method puts the barrier of the step through the defect, as the mean of its two directions, less the clean wall's within 0.02 of zero. The methods agree on the sign of the highest climb to pass the defect, in the harder direction, less the clean wall's barrier, and span 11% of the largest value.", "as_the_wall_passes": {"states": ["defect deep in A", "wall 2.3 Å below the proton's anion", "top of band 1", "wall 0.3 Å above the proton's anion", "top of band 2", "wall 2.9 Å above the proton's anion", "top of band 3", "wall 5.4 Å above the proton's anion", "defect deep in B, in a changed form"], "energies_eV": {"r²SCAN+rVV10": [0.0, -0.072, 0.46, -0.134, 0.005, -0.086, 0.083, 0.001, -0.002], "r²SCAN": [0.0, -0.079, 0.446, -0.13, -0.006, -0.089, 0.069, -0.001, -0.007], "PBEsol": [0.0, -0.086, 0.489, -0.111, 0.0, -0.088, 0.068, 0.002, -0.019], "LDA": [0.0, -0.081, 0.532, -0.111, 0.02, -0.087, 0.09, 0.007, -0.017], "HSE06": [0.0, -0.089, 0.452, -0.124, -0.022, -0.095, 0.055, -0.003, -0.017]}}, "in_r²SCAN+rVV10": {"clean_wall_energy_mJ_per_m2": 84, "single_domain": {"lattice_Å": {"a": 5.117, "c": 13.766}, "change_of_polarisation_as_the_wall_passes_by_Berry_phases_µC_per_cm2": 121.4}, "deep_in_A": {"a proton bound to O": {"distances_to_the_nearest_counter_ions_Å": [0.99, 1.75], "Bader_charge": 0.6}, "furthest_move_of_a_host_atom": "Li, by 0.21 Å"}, "deep_in_B": {"a proton bound to O": {"distances_to_the_nearest_counter_ions_Å": [0.99, 1.77], "Bader_charge": 0.61}, "furthest_move_of_a_host_atom": "Li, by 1.02 Å"}, "at_the_lowest_of_the_wall's_places": {"a proton bound to O": {"distances_to_the_nearest_counter_ions_Å": [0.99, 1.8], "Bader_charge": 0.6}, "furthest_move_of_a_host_atom": "Li, by 1.02 Å"}}, "from_the_last_filled_level_to_the_first_empty_one_on_the_k-mesh_deep_in_A_deep_in_B_and_at_the_lowest_place_eV": {"r²SCAN+rVV10": [4.2, 4.18, 4.11], "HSE06": [5.23, 5.21, 5.12], "with_the_walls_and_no_defect": {"r²SCAN+rVV10": 4.18, "HSE06": 5.21}}, "structure_in_r²SCAN+rVV10": {"about": "The atoms within 3.9 Å of the defect at the lowest of the wall's places, in Å from it.", "atoms": ["H 0.000 0.000 0.000", "O -0.755 0.046 0.634", "O 1.428 -0.182 -1.085", "Li -1.490 -1.610 -0.243", "O -0.861 1.277 -1.790", "Li 1.927 1.494 -0.145", "O 1.457 -1.354 1.460", "Ta 0.410 -0.067 2.485", "Ta -2.093 1.537 -0.256", "O 1.361 1.446 1.750", "O -0.782 -1.562 -2.100", "Ta 0.185 -0.042 -2.759", "Ta 2.523 -1.546 -0.176", "O -0.839 2.883 0.474", "O -3.110 -0.047 -0.829", "O -0.871 -3.178 0.755", "O -0.927 -1.477 3.009", "O 1.494 -3.041 -0.827", "O -0.953 1.188 3.266", "Li -2.663 -0.087 2.447", "O 1.521 3.130 -1.124", "Li -0.335 2.871 2.391", "O -3.114 1.559 1.426", "O 3.776 -0.060 0.432", "O -3.138 -1.698 1.397"]}, "notes_on_the_results": {"doubts": ["In 1 of the 6 relaxed structures, which are marked below, a host atom lies over 1 Å from its place in the clean cell, so the defect has changed its form there. Any value that rests on them includes that change."]}, "run_times": ["r²SCAN+rVV10 relaxation of the unit cell in our DFT code, with starts or steps proposed by the learned potential PET-MAD, and its Berry phases (10 atoms): 64 s on 8 vCPUs (AMD EPYC).", "r²SCAN+rVV10 relaxations and elastic bands of a clean wall in our DFT code, with starts or steps proposed by the learned potential PET-MAD (110 atoms): 1,452 s on 8 vCPUs (AMD EPYC).", "r²SCAN+rVV10 single points in our DFT code, with a search for lower electronic states, 3 runs (110 to 221 atoms): 702 to 2,093 s each on 16 vCPUs (AMD EPYC, Intel Xeon).", "r²SCAN+rVV10 relaxations and elastic bands of the clean wall in the defect's cell, in our DFT code, with starts or steps proposed by the learned potential PET-MAD (220 atoms): 5,614 s on 32 vCPUs (Intel Xeon).", "r²SCAN+rVV10 relaxations of the defect with the wall at one place, in our DFT code, with starts or steps proposed by the learned potential PET-MAD, 6 runs (221 atoms): 592 to 1,502 s each on 16 vCPUs (AMD EPYC, Intel Xeon).", "r²SCAN+rVV10 relaxations in our DFT code, where the defect's forms at the wall's places differed, from each other's (221 atoms): 1,283 s on 16 vCPUs (Intel Xeon).", "r²SCAN+rVV10 elastic bands of one step of the wall, in our DFT code, with starts or steps proposed by the learned potential PET-MAD, 3 runs (221 atoms): 1,710 to 3,772 s each on 16 vCPUs (AMD EPYC, Intel Xeon).", "r²SCAN+rVV10 elastic band in our DFT code, repeated with more images, with starts or steps proposed by the learned potential PET-MAD (221 atoms): 1,999 s on 16 vCPUs (AMD EPYC).", "r²SCAN relaxation of the unit cell in our DFT code, with starts or steps proposed by the learned potential PET-MAD, and its Berry phases (10 atoms): 80 s on 8 vCPUs (AMD EPYC).", "r²SCAN single points in our DFT code, with a search for lower electronic states, 2 runs (220 to 221 atoms): 2,292 to 5,320 s each on 16 vCPUs (AMD EPYC 9755, Intel Xeon).", "PBEsol relaxation of the unit cell in our DFT code, with starts or steps proposed by the learned potential PET-MAD, and its Berry phases (10 atoms): 60 s on 8 vCPUs (AMD EPYC).", "PBEsol single points in our DFT code, with a search for lower electronic states, 2 runs (220 to 221 atoms): 534 to 685 s each on 16 vCPUs (AMD EPYC 9755, Intel Xeon).", "LDA relaxation of the unit cell in our DFT code, with starts or steps proposed by the learned potential PET-MAD, and its Berry phases (10 atoms): 52 s on 8 vCPUs (AMD EPYC).", "LDA single points in our DFT code, with a search for lower electronic states, 2 runs (220 to 221 atoms): 271 to 401 s each on 16 vCPUs (AMD EPYC).", "HSE06 relaxation of the unit cell in our DFT code, with starts or steps proposed by the learned potential PET-MAD (10 atoms): 95 s on 8 vCPUs (AMD EPYC).", "HSE06 single points in our DFT code, with a search for lower electronic states (220 atoms): 123 s on one H100.", "HSE06 single points in our DFT code, with a search for lower electronic states (221 atoms): 10,519 s on 32 vCPUs (AMD EPYC 9755)."]}